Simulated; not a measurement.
{"formula": "AsSeS", "space_group": "P2_1", "property": "lattice thermal conductivity", "of": {"temperature_K": 600}, "method": {"name": "the phonons' Boltzmann equation with three-phonon, four-phonon and isotope scattering, and wave-like tunnelling between branches, on forces from r²SCAN+rVV10", "program": "The DFT code, phono3py 4.13 and FourPhonon 1.3, with our own scripts for the force constants", "known_error": "In our tests near 300 K, some in PBEsol, crystals that were too anharmonic for this method or had imaginary modes came out at 0.3 to 4 times the measured value."}, "notes": ["Se and S are ordered here on sites with like surroundings, over which a real sample may mix them at random. The conductivity is the ordered model's. Scattering by disorder is left out, so the disordered alloy's may be several times lower, above all where it mixes unlike masses.", "An element's sites are numbered in the order in which the structure lists them.", "Wavevectors q are in the reciprocal axes of the conventional cell.", "The remaining notes are on the crystal's structure and ground state.", "The gap in r²SCAN+rVV10 is typically 20 to 30% too narrow, by our tests."], "caution": "Some of these results are doubtful; see the notes after them.", "structure": {"cell": {"a": 6.556, "b": 7.584, "c": 6.626, "beta": 103.28}, "sites": [["As", "2a", 0.2211, 0, 0.3052], ["As", "2a", 0.2375, 0.5078, 0.1132], ["Se", "2a", 0.1043, 0.4035, 0.6061], ["Se", "2a", 0.3041, 0.6287, 0.7955], ["S", "2a", 0.1144, 0.0592, 0.9633], ["S", "2a", 0.3796, 0.7331, 0.324]], "relaxed_in": "r²SCAN+rVV10", "starting_structure": "a calculated one from the Alexandria database"}, "values": {"conductivity_W_per_m_K": null}, "ground_state": {"method": "r²SCAN+rVV10", "program": "dft", "energy_above_hull_meV_per_atom": 82, "magnetic_order": "none"}, "notes_on_the_results": {"notes": ["The conductivity isn't settled, since at 600 K the calculated widths of its phonons are on average 16.0% of their frequencies, counting none as over 100%, and we trust this perturbation theory only up to 8%. Without four-phonon scattering, whose calculated rates are unsure once they are so high, the mean width would be 8.4%. The fitted force constants give no imaginary phonon.", "Much of the heat would pass by tunnelling between modes, which this method overestimates in a crystal of weakly bound layers, chains or molecules. The solution itself came to 0.28 W/(m K), as a mean over directions. That and the figures below may be far off, and count as no values. In our tests, crystals that were too anharmonic mostly came out at 0.4 to 0.9 times their measured conductivities, but CuI at 4 times. The force constants were fitted to the forces in 142 randomly displaced supercells, with Born charges found by perturbation theory with r²SCAN.", "By direction, the solution came to 0.28 W/(m K) along a, 0.29 along b and 0.27 along c, and its principal values are 0.26, 0.29 and 0.29. The lowest lies 24° from c. The lowest isn't settled, since much of it is tunnelling between modes, which this method overestimates across weakly bound layers or chains. The middle principal value, 0.29, may be too high, since 72% of it is tunnelling between modes, which this method overestimates across weakly bound chains or molecules.", "The heat capacity is 1.52 MJ/(m³ K). In displacements as large as classical thermal motion's, the cubic forces are 26% of the harmonic ones. The strongest bonds set that figure, which says little of a loosely held atom. Over all the modes, most of which carry little heat, the phonons' widths are on average 16.0% of their frequencies, and would be 8.4% without four-phonon scattering. Four-phonon collisions make 31% of the scattering of those that carry the heat.", "Half of the heat is carried by phonons below 20 cm⁻¹, and nine tenths below 142, in a spectrum that reaches 368 and whose widest gap runs from 193 to 222. Half is carried by free paths of over 1.3 nm, in modes that hold 1.0% of the heat capacity. Half is carried by phonons that are faster than 1.1 km/s, and half by those that live longer than 1.3 ps. These medians follow whichever modes still carry the heat, so more scattering can raise them.", "By frequency, in steps of 25 cm⁻¹ from zero, the shares of the heat are 60, 17, 4, 5, 2, 5, 1, 2 and 0%, with 5% above 225. By branch, counted from the lowest at each wavevector, the first 6 carry 22, 20, 24, 4, 4 and 2%, and the other 30 together 23%.", "These are the 8 modes with the largest shares of the heat on this mesh of 729 wavevectors, each with its number of equivalent wavevectors, its frequency, speed and lifetime, and their joint share: branch 1 at q = (0, 0, 1/9), ×2, 4 cm⁻¹, 1.9 km/s, 11 ps, 3.9%; branch 3 at q = (1/9, 0, 0), ×2, 15 cm⁻¹, 2.4 km/s, 6.2 ps, 3.5%; branch 3 at q = (1/9, 1/9, 0), ×4, 17 cm⁻¹, 2.1 km/s, 4.4 ps, 3.1%; branch 1 at q = (0, 1/9, 1/9), ×4, 7 cm⁻¹, 1.4 km/s, 7.7 ps, 2.4%; branch 3 at q = (0, 1/9, 0), ×2, 11 cm⁻¹, 2.2 km/s, 6.0 ps, 2.3%; branch 3 at q = (0, 1/9, 1/9), ×4, 17 cm⁻¹, 2.0 km/s, 3.0 ps, 1.9%; branch 3 at q = (0, 0, 1/9), ×2, 13 cm⁻¹, 2.2 km/s, 3.9 ps, 1.8%; branch 1 at q = (1/9, 0, −1/9), ×2, 8 cm⁻¹, 1.7 km/s, 6.5 ps, 1.7%. The modes nearest Γ also stand for the longer waves that the mesh misses, so their shares, and those of the lowest frequencies, depend on the mesh. The four-phonon rates are sampled at random, so the lifetime and share of a mode that is scattered mostly that way can be far off.", "It would be 16% higher without four-phonon scattering, the same with one isotope of each element, and the same by relaxation times, which treat every collision as resisting the flow. Tunnelling between modes gives 74% of it, or 0.21 W/(m K), which is left out of the shares of the heat above. Our own correction for the longest sound waves, which phono3py's mesh samples poorly, gives 4% of the conductivity. In grains of 100 nm, whose walls scatter every phonon, it is 0.28 W/(m K), or 100% as much. That includes 0.21 W/(m K) of tunnelling, which was calculated again with the walls' scattering added to the modes' widths. Of the heat in those grains, tunnelling aside, half is carried below 21 cm⁻¹ and nine tenths below 144, and the lowest three branches carry 65%. Tunnelling isn't calculated again for the mean values without four-phonon scattering and with one isotope of each element, but is held at 0.21 W/(m K).", "By the fitted force constants, the lowest optical mode at Γ is 29 cm⁻¹, with 60% of its kinetic energy on Se (31% on Se2 and 29% on Se1), 30% on As (16% on As2 and 13% on As1) and 10% on S; and the lowest mode of the waves that double the cell, at q = (0, 0, 1/2), is 12 cm⁻¹, with 50% of its kinetic energy on Se (31% on Se1 and 19% on Se2), 40% on As (25% on As1 and 14% on As2) and 11% on S. Under 40 cm⁻¹ the fit can be off by tens of cm⁻¹, and can hide a weak instability. A mode can be low because its atoms are heavy, so these shares needn't show which atom is held most loosely.", "At 600 K its phonons are strongly damped. Heat then also shifts their frequencies, which is left out, and can change the value by a third or more.", "In its harmonic spectrum, by frozen waves, a mode at Γ or on the zone's boundary is too soft, beside the calculation's noise, to be sure of its frequency or that it's real.", "The remaining notes are on the crystal's structure and ground state.", "The crystal's relaxation moved far from the starting structure."]}, "run_times": {"this_property": ["Drawing of randomly displaced supercells: 2 s on 4 vCPUs (AMD EPYC).", "r²SCAN+rVV10 single point, 146 runs: from 7 s (36 atoms, 9 k-points) to 75 s (48 atoms, 6 k-points) on 16 vCPUs (AMD EPYC), summing to 47 min.", "r²SCAN DFPT permittivity and Born charges with their ground state (12 atoms, 48 k-points, further k-points of its own for the field's response): 50 s on 16 vCPUs (AMD EPYC).", "phono3py and FourPhonon, phonon Boltzmann transport with three-phonon scattering and randomly sampled four-phonon processes, after a fit of force constants to given forces (12 atoms, 729 three-phonon q-points): 7.7 min on 16 vCPUs (AMD EPYC).", "Together these used 15 vCPU-hours."]}}